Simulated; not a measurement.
{"step": "H in the O vacancy → the vacancy + H on a nearby anion, in a cell of charge +1", "site": "a vacancy of O", "place": "2.7 Å into the amorphous Hf₀.₅Zr₀.₅O₂ from interface 1, amorphous Hf₀.₅Zr₀.₅O₂ under amorphous SiO₂", "stack": "amorphous Hf₀.₅Zr₀.₅O₂ on amorphous SiO₂", "series": ["the step H in the O vacancy → the vacancy + H on a nearby anion, in a cell of charge +1, at the O vacancy of amorphous Hf₀.₅Zr₀.₅O₂ in a stack of amorphous Hf₀.₅Zr₀.₅O₂ on amorphous SiO₂, by its depth at interface 1, amorphous Hf₀.₅Zr₀.₅O₂ under amorphous SiO₂", "H in the O vacancy → the vacancy + H on a nearby anion, in a cell of charge +1, at the vacancy that O80 leaves in a stack of amorphous HfO₂ on amorphous SiO₂, and in stacks of the same bonding, by the share of Zr among Hf and Zr"], "model": "The clean cell has 225 atoms and is 11.0 × 11.0 Å in the plane. It repeats 12 Å of amorphous Hf₀.₅Zr₀.₅O₂ and 12 Å of amorphous SiO₂, with no vacuum. The periodic stack has 12 Å of amorphous Hf₀.₅Zr₀.₅O₂ and 12 Å of amorphous SiO₂, with two abrupt interfaces and no hydrogen. Both glasses were melted and quenched together, with walls to keep their cations from mixing, on the learned potential NEP89, and then annealed on the learned potential PET-MAD, while a restraint kept the layers from polarising along the normal. This one was chosen from 12 that r²SCAN relaxed, by their energies, gaps, built-in fields and odd coordinations. It was made with Hf, of which Zr then replaced half. r²SCAN aged it by keeping whichever of 483 local disturbances lowered it, and relaxed its atoms and its period at a fixed area. It is one model of many possible local structures.", "method": "Plane-wave PAW DFT in our DFT code, with waves that fade out about a cutoff of 510 eV and end at 561, the one k-point (¼, ¼, ¼) and 0.01 eV of Gaussian smearing. A model of springs sketched routes for this step, with its possible partners and the sides from which they meet. A learned potential followed those, and proposed 4 routes. The meta-GGA r²SCAN took a single point at each one's top, and relaxed the ends of the lowest 2, with all atoms free in a fixed lattice. It ran a climbing-image nudged elastic band of five inner images on 1 of them. The screened hybrid HSE06 then relaxed that route's ends and band again. The values in the double range-separated hybrid HISS are single points on HSE06's structures. A charge's periodic images are removed by this study's own solution of Komsa and Pasquarello's model for layered dielectrics. A band edge is the bulk's in the same functional, lined up by the potential in its layer. Every functional's start, top and end were solved with a search for lower electronic states. This is one step at one site of one model, and another mechanism can be lower. The energies have no vibrations, tunnelling or temperature.", "known_errors": "Against 10 measured activation energies of H₂'s reaction with dangling bonds and of the H's loss, with zero-point terms, HSE06 was 0.35 eV off on average (16% of their size). That missed our marks, but beat predicting no change between like cases. The others' mean misses were: HISS 0.36 eV (17%), r²SCAN 0.39 eV (18%). At the Si and Ge of a channel, its barriers counted from H₂ in the gas were on average 0.33 eV too low (21%), and its energies to free an H atom 0.48 eV too high (18%). Some of the measured barriers count from H₂ dissolved in the oxide, which could move that first error by 0.1 eV (6%) either way. Those are all in Si, SiGe, SiC or SiO₂, and no other material's, passivant's or step's energy was checked. In 162 cases drawn at random, a wider search from another seed found a top over 0.1 eV lower in r²SCAN for 11, by up to 1.05 eV (65% of its barrier). In 124 cases, VASP's r²SCAN barrier on the same structures differed by 0.01 eV on average (0.9%).", "notes": ["The two paths differ in whether Zr35–O120 changes, so some of the functionals' spread may come from that."], "conventions": "The reaction energy is the end's less the start's. Each is this route's own local minimum, with the reactants or the products side by side, and their lowest form can lie well under it. Atoms keep their numbers in the clean stack, but for added ones and the site's own H, which follow those, and z runs across the layers. Each near atom is given in one periodic image, so a bond may cross the cell's edge. An IAO charge is an atom's charge in our DFT code's intrinsic atomic orbitals. This thin cell's gap is wider than the bulk's, so it can hold a carrier on atoms that it would leave in a thick layer.", "bonds_in_HSE06": {"broken": ["Zr3–H226", "Hf6–H226", "Hf24–H226", "Zr33–O195"], "formed": ["Zr33–H226", "O195–H226"]}, "barrier_eV": {"HSE06": 3.01, "HISS": 3.24, "r²SCAN": 3.1}, "reverse_barrier_eV": {"HSE06": 0.27, "HISS": 0.3, "r²SCAN": 0.29}, "reaction_energy_eV": {"HSE06": 2.74, "HISS": 2.94, "r²SCAN": 2.81}, "agreement_of_the_functionals": {"spread_of_the_barrier": "0.23 eV, or 8% of HSE06's barrier", "all_give_the_reaction_energy_one_sign": true}, "paths": {"HSE06": {"distance_along_it_angstrom": [0.0, 0.66, 1.38, 2.13, 2.8, 3.57, 4.38], "uncorrected_energy_eV": [0.0, 0.03, 0.57, 2.72, 3.02, 2.75, 2.73], "lengths_angstrom": {"Zr3–H226": [2.12, 2.13, 2.52, 3.12, 3.69, 4.39, 4.53], "Hf6–H226": [2.32, 2.34, 2.35, 2.62, 2.74, 2.99, 3.06], "Hf24–H226": [2.03, 2.03, 1.99, 2.06, 2.26, 2.44, 2.48], "Zr33–O195": [2.34, 2.35, 2.37, 2.45, 2.68, 2.66, 2.66], "Zr33–H226": [3.46, 3.44, 3.0, 2.58, 2.33, 2.29, 2.33], "O195–H226": [2.53, 2.5, 2.11, 1.31, 0.98, 1.0, 1.0]}}, "r²SCAN": {"distance_along_it_angstrom": [0.0, 0.56, 1.19, 1.86, 2.49, 3.14, 3.85], "uncorrected_energy_eV": [0.0, 0.08, 0.78, 2.73, 3.11, 2.86, 2.79], "lengths_angstrom": {"Zr3–H226": [2.13, 2.19, 2.67, 3.18, 3.74, 4.33, 4.53], "Hf6–H226": [2.3, 2.3, 2.32, 2.58, 2.72, 2.94, 3.05], "Hf24–H226": [2.02, 2.03, 1.97, 2.05, 2.25, 2.41, 2.48], "Zr33–O195": [2.34, 2.38, 2.4, 2.46, 2.66, 2.66, 2.65], "Zr33–H226": [3.47, 3.35, 2.92, 2.56, 2.32, 2.28, 2.33], "Zr35–O120": [2.88, 2.8, 2.78, 2.79, 2.79, 2.79, 2.5], "O195–H226": [2.53, 2.43, 2.02, 1.32, 0.99, 1.0, 1.0]}}}, "hydrogen's_vibrations_in_r²SCAN": {"moving_atoms_with_all_others_held": ["H226"], "harmonic_modes_per_cm": {"start": [882, 922, 1554], "top": ["515i", 1208, 3034], "end": [888, 1288, 2810]}, "zero_point_energy_to_add_eV": {"barrier": {"H": 0.055, "D": 0.039}, "reverse_barrier": {"H": -0.046, "D": -0.033}, "reaction_energy": {"H": 0.101, "D": 0.071}}}, "rates": {"about": "Estimates as (kT/h) exp(−barrier/kT), with any zero-point term above, and with no entropy or tunnelling. They are for atoms that already lie as at that end, so the supply of a reactant isn't in them. A barrier under 0.15 eV has none, nor has a path with no top between its ends, or an end that is held or that lies over a dip. The isotope ratio is from the harmonic partition functions of the modes above. An error of 0.1 eV is a factor of 18 at 125 °C, and of 6 at 400 °C.", "forward at 125 °C": {"log10_per_second": {"HSE06": -25.9, "HISS": -28.8, "r²SCAN": -27.0}, "spread_in_decades": 2.9, "rate_over_that_with_D_for_every_moving_H": 0.7}, "forward at 400 °C": {"log10_per_second": {"HSE06": -9.8, "HISS": -11.5, "r²SCAN": -10.5}, "spread_in_decades": 1.7, "rate_over_that_with_D_for_every_moving_H": 1.0}, "reverse at 125 °C": {"log10_per_second": {"HSE06": 10.1, "HISS": 9.7, "r²SCAN": 9.8}, "spread_in_decades": 0.4, "rate_over_that_with_D_for_every_moving_H": 1.6}, "reverse at 400 °C": {"log10_per_second": {"HSE06": 11.5, "HISS": 11.2, "r²SCAN": 11.3}, "spread_in_decades": 0.3, "rate_over_that_with_D_for_every_moving_H": 1.4}}, "electrons_in_HSE06": {"gap of amorphous Hf₀.₅Zr₀.₅O₂, eV": 5.31, "start": {"iao_charges": {"H226": -0.35, "Zr3": 1.54, "Hf24": 1.57, "Hf6": 1.56, "O195": -0.82}, "localised orbitals over the valence edge of amorphous Hf₀.₅Zr₀.₅O₂": [{"eV": 5.34, "spin": "both", "filling": 0.0, "largest_shares": {"Zr3": 0.18, "Zr33": 0.05, "H226": 0.05, "Zr1": 0.04}}]}, "top": {"iao_charges": {"H226": 0.3, "Zr3": 1.36, "Hf24": 1.36, "Hf6": 1.41, "O195": -0.77}, "localised orbitals over the valence edge of amorphous Hf₀.₅Zr₀.₅O₂": [{"eV": 3.04, "spin": "both", "filling": 1.0, "largest_shares": {"Zr3": 0.18, "H226": 0.17, "Hf24": 0.17, "Hf6": 0.08}}]}, "end": {"iao_charges": {"H226": 0.35, "Zr3": 1.35, "Hf24": 1.38, "Hf6": 1.48, "O195": -0.77}, "localised orbitals over the valence edge of amorphous Hf₀.₅Zr₀.₅O₂": [{"eV": 3.0, "spin": "both", "filling": 1.0, "largest_shares": {"Zr3": 0.21, "Hf24": 0.19, "Hf20": 0.14, "Hf6": 0.06}}, {"eV": 5.33, "spin": "both", "filling": 0.0, "largest_shares": {"Zr3": 0.17, "Zr1": 0.04, "Zr35": 0.04, "Hf6": 0.04}}]}}, "ends_in_HSE06": {"start": [{"atom": "H226", "bonds_angstrom": {"Hf24": 2.03, "Zr3": 2.118, "Hf6": 2.324}, "bond_angles_degrees": [105.1, 109.8, 136.7]}, {"atom": "Zr3", "bonds_angstrom": {"O78": 1.942, "O79": 2.029, "O120": 2.099, "H226": 2.118, "O109": 2.14, "O114": 2.283}}, {"atom": "Hf24", "bonds_angstrom": {"O72": 1.927, "O222": 2.009, "H226": 2.03, "O162": 2.074, "O191": 2.123, "O195": 2.235}}, {"atom": "Hf6", "bonds_angstrom": {"O107": 2.039, "O98": 2.11, "O171": 2.135, "O119": 2.168, "O79": 2.256, "O77": 2.273, "H226": 2.324, "O191": 2.365}}, {"atom": "O195", "bonds_angstrom": {"Hf20": 2.166, "Hf10": 2.202, "Hf24": 2.235, "Zr33": 2.339}, "bond_angles_degrees": [91.7, 98.0, 100.8, 105.9, 127.8, 128.6]}], "end": [{"atom": "H226", "bonds_angstrom": {"O195": 0.998, "Zr33": 2.33}, "bond_angles_degrees": [98.3]}, {"atom": "Zr3", "bonds_angstrom": {"O78": 2.003, "O79": 2.012, "O109": 2.128, "O120": 2.143, "O114": 2.329, "Hf24": 3.73}}, {"atom": "Hf24", "bonds_angstrom": {"O72": 1.951, "O222": 1.991, "O162": 2.007, "O191": 2.124, "O195": 2.362, "Zr3": 3.73}}, {"atom": "Hf6", "bonds_angstrom": {"O107": 2.049, "O98": 2.13, "O171": 2.157, "O119": 2.169, "O79": 2.195, "O77": 2.264, "O191": 2.329}}, {"atom": "O195", "bonds_angstrom": {"H226": 0.998, "Hf10": 2.227, "Hf20": 2.287, "Hf24": 2.362}, "bond_angles_degrees": [85.0, 87.4, 100.0, 110.8, 139.8, 140.3]}]}, "near_atoms_in_HSE06_angstrom": {"start": {"H226": [-1.81, 0.02, -0.22], "O195": [0.57, 0.71, 0.27], "O77": [0.62, -2.03, -0.21], "Hf24": [-1.1, 0.2, 1.67], "Zr33": [1.34, -0.53, -1.56], "O107": [-0.61, -0.86, -2.23], "O106": [0.53, 1.4, -2.22], "Hf20": [-0.27, 2.53, -0.55], "Hf6": [-1.52, -2.17, -0.96], "O191": [-1.57, -1.85, 1.38], "O222": [-1.36, 2.15, 1.24], "O215": [3.0, -0.42, -0.14], "Hf10": [2.61, 1.39, 0.76], "O72": [0.12, 0.09, 3.16], "O91": [1.54, 3.1, 0.35], "O161": [1.98, -1.61, 2.36], "O109": [-1.95, 2.19, -1.88], "Si126": [1.69, -0.32, 3.26], "Zr23": [1.57, -3.13, 1.18], "Zr3": [-3.45, 0.76, -1.33], "O179": [2.54, 0.91, 2.62], "O79": [-3.58, -1.25, -1.11], "O162": [-2.97, 0.39, 2.53], "O120": [-2.93, 0.19, -3.28], "O114": [-3.93, 2.08, 0.48]}, "top, those over 0.1 Å from the start": {"H226": [0.0, 0.0, 0.0], "O195": [0.54, 0.71, 0.42], "Hf24": [-1.35, 0.25, 1.8], "Zr33": [1.44, -0.63, -1.72], "O107": [-0.53, -0.92, -2.31], "O106": [0.55, 1.34, -2.13], "Hf20": [-0.39, 2.54, -0.48], "O222": [-1.4, 2.22, 1.41], "Zr3": [-3.37, 0.78, -1.28], "O162": [-3.17, 0.36, 2.64]}, "end, those over 0.1 Å from the start": {"H226": [0.63, -0.43, 0.44], "O195": [0.6, 0.56, 0.5], "Hf24": [-1.34, 0.23, 1.81], "Zr33": [1.41, -0.62, -1.75], "O107": [-0.57, -0.95, -2.31], "O106": [0.49, 1.29, -2.12], "Hf20": [-0.47, 2.34, -0.46], "O222": [-1.36, 2.2, 1.5], "O215": [2.98, -0.41, -0.24], "Hf10": [2.66, 1.4, 0.67], "O91": [1.42, 2.97, 0.26], "O79": [-3.46, -1.24, -1.05], "O162": [-3.17, 0.31, 2.62]}}, "other_routes_in_r²SCAN": ["Its end relaxed to the start's bonds, or most of the way."], "run_times": ["r²SCAN relaxation in our DFT code (225 atoms): 88 s on 16 vCPUs (AMD EPYC).", "r²SCAN single point with a search for lower states in our DFT code, 4 runs (225 atoms): 170 to 529 s each on 16 vCPUs (AMD EPYC).", "sketches of the reaction's routes from a model of springs: 4 s on 2 vCPUs (AMD EPYC).", "searches for saddles and their ends with a learned potential, and not DFT (225 atoms): 23 s on one shared H100.", "r²SCAN single point in our DFT code, 4 runs (225 atoms): 49 to 99 s each on 16 vCPUs (AMD EPYC, Intel Xeon, Intel Xeon Platinum 8488C).", "r²SCAN relaxation of a reaction's end in our DFT code, 4 runs (225 atoms): 147 to 436 s each on 16 vCPUs (AMD EPYC, Intel Xeon).", "r²SCAN elastic band in our DFT code (225 atoms): 655 s on 16 vCPUs (AMD EPYC).", "HSE06 relaxation in our DFT code (225 atoms): 561 s on 16 vCPUs (AMD EPYC).", "HSE06 single point with a search for lower states in our DFT code (225 atoms): 45 s on one H200.", "HSE06 relaxation of a reaction's end in our DFT code, 2 runs (225 atoms): 624 to 778 s each on 16 vCPUs (Intel Xeon, Intel Xeon 6975P-C).", "HSE06 elastic band in our DFT code (225 atoms): 2,955 s on 32 vCPUs (AMD EPYC).", "HSE06 single point with a search for lower states in our DFT code, 3 runs (225 atoms): 45 to 53 s each on one H100.", "HISS single point with a search for lower states in our DFT code, 3 runs (225 atoms): 60 to 70 s each on one H100.", "HISS single point with a search for lower states in our DFT code (225 atoms): 69 s on one H200.", "r²SCAN displacements of hydrogen in our DFT code, 3 runs (225 atoms): 140 to 328 s each on 16 vCPUs (AMD EPYC, Intel Xeon)."]}